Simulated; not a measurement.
{"formula": "Sc4CoRhCu2", "space_group": "R-3m", "property": "relaxed structure and formation energy", "method": {"name": "r²SCAN", "program": "dft", "known_error": "On magnetic metals in our tests, it missed measured formation enthalpies by 0.08 eV per atom and volumes by 2% on average. Its competing phases and elements may have used any of our builds. Put on one zero, their energies agreed within 0.13 meV per atom in nine of ten, but about one magnetic run in fifty ended in another state."}, "notes": ["A learned potential took the relaxation's first steps, and DFT finished it. No distortion of lower symmetry was looked for, except any that an order of spins or orbitals brings, so the crystal may be unstable against one.", "The hull is built from a list of measured and predicted phases of these elements, in the same method. Most of those were relaxed by a learned potential and then loosely by DFT, which in a few left the potential's cell as it was.", "In our tests the cohesive energies of 22 transition metals missed by 0.4 eV per atom on average, and a compound carries its elements' errors in proportion.", "The states at the Fermi level are averaged over about 0.1 eV.", "A label such as Sc1 counts that element's sites, in the structure's order.", "Our list of phases has no other structure of this formula, so none was compared.", "r²SCAN puts the magnetic metals Cr, Fe and Co too low in energy beside many of their compounds, so one that has been made can seem unstable, most of all where that element is among its competing phases. In our tests, the formation energies of CoSb, Co₂P, Zr₂Co, HfCo₂, FeGe, FeSi and Cr₃Si lay about 0.1 to 0.2 eV per atom above measured ones, but those of Pt's alloys with Cr or Fe (CrPt₃, FePt, FePt₃ and Fe₃Pt) lay about as far below.", "r²SCAN can give a metal moments that are too large, or that the real one lacks, and can choose the wrong order."], "caution": "Some of these results are doubtful; see the notes after them.", "values": {"formation_energy_eV_per_atom": -0.46, "energy_above_hull_meV_per_atom": 22, "cohesive_energy_eV_per_atom": 4.72, "band_gap_eV": 0.0, "states_at_fermi_level_per_eV_per_atom": 0.6, "unenhanced_sommerfeld_coefficient_mJ_per_K2_per_mol_of_atoms": 1.42, "density_g_per_cm3": 5.88, "volume_Å3_per_atom": 16.55, "magnetic_order": "ferromagnetic", "kind_of_order_is_decided_in_this_method": false, "net_moment_μB_per_formula_unit": 0.42, "dimensions_of_bonding": 3, "is_polar": false, "nearest_neighbours_Å": {"Sc–Cu": 2.73, "Sc–Co": 2.76, "Sc–Rh": 2.79}, "neighbours": {"Sc1": "1 Co at 2.76 Å, 4 Cu (3 at 2.78 and 1 at 2.84 Å), 3 Rh at 2.79 Å and 6 Sc (3 at 3.21 and 3 at 3.24 Å)", "Sc2": "4 Cu (1 at 2.73 and 3 at 2.78 Å), 3 Co at 2.77 Å, 1 Rh at 2.81 Å and 6 Sc (3 at 3.18 and 3 at 3.21 Å)", "Co": "8 Sc (2 at 2.76 and 6 at 2.77 Å) and 6 Cu at 3.19 Å", "Rh": "8 Sc (6 at 2.79 and 2 at 2.81 Å) and 6 Cu at 3.23 Å", "Cu": "8 Sc (1 at 2.73, 6 at 2.78 and 1 at 2.84 Å), 3 Co at 3.19 Å and 3 Rh at 3.23 Å"}, "lowest_mixture_of_other_formulas": [{"formula": "Sc2CoCu", "space_group": "P4/mmm", "share_of_atoms": 0.5, "formation_energy_eV_per_atom": -0.294, "structure_is_from": "Alexandria"}, {"formula": "Sc2RhCu", "space_group": "Pmma", "share_of_atoms": 0.5, "formation_energy_eV_per_atom": -0.671, "structure_is_from": "Alexandria"}], "energy_above_that_mixture_meV_per_atom": 22}, "structure": {"cell": {"a": 4.539, "c": 22.257}, "sites": [["Sc", "6c", 0, 0, 0.1238], ["Sc", "6c", 0, 0, 0.3739], ["Co", "3a", 0, 0, 0], ["Rh", "3b", 0, 0, 0.5], ["Cu", "6c", 0, 0, 0.2512]], "relaxed_in": "r²SCAN", "before_relaxation": {"source": "a calculated one from the Alexandria database", "space_group": "R-3m", "cell": {"a": 4.558, "c": 22.239}, "sites": [["Sc", "6c", 0, 0, 0.1227], ["Sc", "6c", 0, 0, 0.3729], ["Co", "3a", 0, 0, 0], ["Rh", "3b", 0, 0, 0.5], ["Cu", "6c", 0, 0, 0.2495]]}}, "notes_on_the_results": {"notes": ["The formation energy is relative to hcp Sc (ferromagnetic in r²SCAN, unlike the real metal; the moments lower that metal by about 40 meV per Sc atom), ferromagnetic fcc Co (lower in r²SCAN than its usual form), fcc Rh and fcc Cu.", "The magnetic order is undecided, since the lowest states are too close to rank with confidence."]}, "run_times": {"relaxation_and_ground_state": ["The learned potential PET-OMat, first guess at the structure, which DFT may not use (8 atoms): 13 s on 4 vCPUs (AMD EPYC).", "r²SCAN single point, 3 runs (8 atoms): from 8 s (392 k-points, light settings) to 13 s (392 k-points, spin-polarised, light settings) on 4 vCPUs (AMD EPYC), summing to 32 s.", "r²SCAN single point, 9 runs (spin-polarised): from 11 s (16 atoms, 196 k-points, light settings) to 3.1 min (32 atoms, 400 k-points) on 16 vCPUs (AMD EPYC), summing to 7.8 min.", "r²SCAN relaxation, 2 runs (spin-polarised, 5 steps): 11 s (8 atoms, 256 k-points) and 1.8 min (32 atoms, 80 k-points) on 16 vCPUs (AMD EPYC).", "r²SCAN single point with band energies (8 atoms, 1,600 k-points, bands at 180 k-points, spin-polarised): 26 s on 16 vCPUs (AMD EPYC).", "Together these used 2.8 vCPU-hours."]}}